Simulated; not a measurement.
{"formula": "Bi2Te3", "space_group": "R-3m", "property": "sound speeds, the Debye temperature, and rough estimates of the thermal conductivity", "method": {"name": "Christoffel's equation for sound, starting from the crystal as relaxed in BEEF-vdW", "program": "VASP 6.6.1", "run_in": "BEEF-vdW", "by_quantity": ["Debye temperature, longitudinal speed of sound, transverse speed of sound: BEEF-vdW, from the elastic constants"], "in_general": "The elastic constants, from strained cells in the ground state's own method, give the speeds and the Debye temperature. Cahill's model gives the conductivity of a glass, and Slack's formula a rough one for the crystal, with no scattering calculated and the anharmonicity guessed from Poisson's ratio. In our test on 51 measured crystals, with r²SCAN's elastic constants, Slack's was typically off by a factor of 2.6, either way. The ground state's own program gives the stresses. Our own scripts fit the elastic constants to them, and apply the published formulas."}, "structure": {"cell": {"a": 4.481, "c": 33.05}, "sites": [["Bi", "6c", 0, 0, 0.3964], ["Te", "3a", 0, 0, 0], ["Te", "6c", 0, 0, 0.218]], "relaxed_in": "BEEF-vdW", "starting_structure": "a measured one from the Crystallography Open Database"}, "values": {"longitudinal_sound_speed_of_a_polycrystal_in_km/s": 1.87, "shear_sound_speed_of_a_polycrystal_in_km/s": 1.17, "Debye_mean_of_the_sound_speeds_in_km/s": 1.15, "highest_sound_speed_in_any_direction_in_km/s": 2.71, "lowest_sound_speed_in_any_direction_in_km/s": 0.81, "acoustic_impedance_of_a_polycrystal_in_MRayl": 13.0, "Debye_temperature_from_the_elastic_constants_in_K": 101, "least_lattice_thermal_conductivity_at_300_K_by_Cahill's_model_in_W/(m_K)": 0.2, "lattice_thermal_conductivity_at_300_K_by_Slack's_formula_in_W/(m_K)": 1.5}, "notes_on_the_results": {"notes": ["Sound, from the elastic constants by VASP's BEEF-vdW: in a polycrystal 1.87 km/s lengthwise and 1.17 in shear, from a bulk modulus of 11.5 GPa, a shear modulus of 9.6 GPa and a density of 6.94 g/cm³. Its acoustic impedance is 13.0 MRayl.", "The three waves' speeds in km/s are 2.69, 1.71 and 0.90 along a; 0.98, 0.97 and 0.97 along c. Over all directions they range from 0.81 to 2.71.", "Debye temperature: 101 K, from a mean speed of 1.15 km/s, which is over the single crystal's directions and weights the slowest waves most.", "Cahill's model gives 0.20 W/(m K) at 300 K for the conductivity that its lattice would have as a glass, which is roughly the least that it could have.", "Slack's formula gives 1.5 W/(m K) at 300 K, for 5 atoms in the primitive cell and a Grüneisen parameter of 1.19, which is only guessed from Poisson's ratio, 0.17. No scattering of phonons was calculated."]}, "run_times": {"this_calculation": ["The learned potential PET-OMat, finite-difference Hessian to precondition DFT's relaxation, 5 runs (5 atoms): 8 to 10 s each on 4 vCPUs (AMD EPYC), summing to 45 s.", "VASP, BEEF-vdW relaxation in a fixed cell for the elastic constants, 5 runs (5 atoms, 338 k-points): from 3.4 min (3 steps) to 11 min (4 steps) on 16 vCPUs (AMD EPYC), summing to 37 min.", "VASP, BEEF-vdW single point for the elastic constants (5 atoms, 338 k-points): 69 s on 16 vCPUs (AMD EPYC).", "Together these used 10 vCPU-hours."]}}